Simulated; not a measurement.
{"pair": "Br–Tl", "atomic_numbers": [35, 81], "series": ["Short-range repulsion between Br and another atom", "Short-range repulsion between Tl and another atom"], "about": "The energy of two neutral atoms as they're pushed together, over that of the separate atoms in the same method. It sets how an ion scatters and slows in plasma etching, sputtering and implantation. Each value is that of the lowest electronic state found with the nuclei at rest. A real collision can be too fast to stay in that state, and can eject electrons, and in a solid the neighbours change the last few eV.", "method": "All-electron calculations in PySCF, spin-unrestricted, with scalar relativity (spin-free X2C), Gaussian nuclei, density fitting and no spin–orbit coupling. The basis is Dyall's uncontracted all-electron triple-zeta one, to which we added even-tempered diffuse functions, and d and f functions in its gaps. It has no counterpoise correction. Of the functionals, r²SCAN is the main one, and only ωB97M-V has a term for dispersion.", "search": "At each distance r²SCAN searched the spins and the numbers of filled σ, π, δ and φ orbitals, in the like double-zeta basis, with real orbitals and the symmetry C2v. It moved one electron at a time, tried the neighbouring distances' configurations and orbitals, and tried opposite spins on the two atoms. The other methods ranked up to twelve of its configurations within 2 eV of its lowest, in that basis. Its own lowest few and each of theirs were then run in the triple-zeta basis, where each method gives its lowest. They all start from r²SCAN's orbitals, so they can miss a state that it puts higher or lacks, as where Hartree–Fock would part the two spins further, or slide into another of the same symmetry. No solution's stability was tested, so one may be a saddle point, and too high. For each free atom, up to eight within 2 eV were run in every method. A d-block atom was also run from every high-spin filling of its s and d orbitals, and of their hybrids. Under about 100 eV, Hartree–Fock then made a like search of its own for the pair, and gives the lower of its two results. MP2 and CCSD(T) weren't run on that search's states.", "correlated_methods": "CCSD(T) is unrestricted MP2 in the triple-zeta basis, plus the difference between CCSD(T) and MP2 in the double-zeta one, without its highest empty orbitals. For the pair it's the lowest over the configurations that are lowest in r²SCAN, ωB97M-V or MP2. A run with an amplitude over 0.6 has broken down, and isn't counted, for the pair or for an atom. CCSD(T) also needs the same Hartree–Fock determinant in both bases. So under 100 eV it isn't given where a jump in the difference between their MP2 correlation energies suggests otherwise, as at about 0.2% of points. MP2 and CCSD(T) correlate the outer 20 of the 116 electrons, and are given only at distances where a gap still lies between those and the rest. In MP2 tests of four heavy pairs that freeze shallow shells, that raised the repulsion by up to 4% at 20 to 110 eV, and by up to 16% at a few eV.", "formulas": "ZBL, Kr–C and Molière aren't calculations of this pair. They're the general screened Coulomb formulas that simulators of sputtering and implantation use, with the last two on Firsov's screening length, as in SDTrimSP's manual (Mutzke et al., report IPP 2019-02).", "numerical_checks": "A sample of 89 pairs was searched again, about twice as widely. Atoms with open d shells are the hardest to search, and there is one such atom in 39 of those pairs, and two in 14. Of the sample's 1845 distances, the second search was over 0.05 eV lower at 5 (at worst by 0.08 eV, for Mg–La at 2.2 Å, or 4% of its energy of 2.11 eV), and the first at 4 (at worst by 0.12 eV, for Br–Zr at 2 Å, or 7.1% of its energy of -1.67 eV). At 24 test geometries of 12 pairs, a much finer grid, exact integrals on the same density, and dropping fewer nearly dependent functions each moved r²SCAN's repulsion by at most 0.004 eV, and at most 0.7%.", "lab_check": "This sort of pair hasn't been checked against measurements, which we have only for pairs of noble gases. Pairs of noble gases missed our check against 26 curves of 14 pairs, which were fitted to the scattering of fast beams between 1954 and 1974, and mostly come from one review (Leonas, Sov. Phys. Usp. 15, 266 (1973)). At the middles of those curves, from 0.4 to 78 eV, r²SCAN's closest approach is off by a mean 5.4% (the mark was 5%, the signed mean is +3.7% and the worst 13%), CCSD(T)'s by 5.4% and the ZBL formula's by 9.7%. In its changes between pairs, of a mean 0.61 Å, r²SCAN is off by 21% (the mark was a third), with the right sign in 219 of the 222 over 0.1 Å.", "doubts": ["All the methods lack spin–orbit coupling, which is strong in Tl. In rough tests of six pairs with W, Pt, Pb or Bi (smeared r²SCAN without spin, in the double-zeta basis), it raised the repulsion by 8 to 48% at 2 to 5 eV, and moved it by up to 5% near 35 eV, and by at most 0.6% over 200 eV. So the last few eV are probably too low, and the free atom's spin needn't be the real one's."], "free_atoms_in_r²SCAN": {"Br": {"spin": 1, "highest_filled_level_eV": -7.75}, "Tl": {"spin": 1, "highest_filled_level_eV": -2.89}}, "energies_eV": [{"distance_Å": 0.35, "r²SCAN": 9702.2, "LDA": 9678.1, "PBE0": 9696.1, "ωB97M-V": 9701.2, "Hartree–Fock": 9714.6, "ZBL": 10517.6, "Kr–C": 9427.9, "Molière": 10778.7}, {"distance_Å": 0.4, "r²SCAN": 6703.5, "LDA": 6683.8, "PBE0": 6699.0, "ωB97M-V": 6703.4, "Hartree–Fock": 6714.6, "ZBL": 7233.7, "Kr–C": 6420.5, "Molière": 7679.0}, {"distance_Å": 0.45, "r²SCAN": 4730.0, "LDA": 4713.0, "PBE0": 4726.3, "ωB97M-V": 4730.0, "Hartree–Fock": 4740.5, "ZBL": 5116.4, "Kr–C": 4491.5, "Molière": 5585.6}, {"distance_Å": 0.5, "r²SCAN": 3367.5, "LDA": 3353.8, "PBE0": 3364.5, "ωB97M-V": 3367.5, "Hartree–Fock": 3374.0, "MP2": 3369.9, "CCSD(T)": 3370.5, "ZBL": 3701.7, "Kr–C": 3212.6, "Molière": 4125.4}, {"distance_Å": 0.6, "r²SCAN": 1808.7, "LDA": 1799.1, "PBE0": 1806.8, "ωB97M-V": 1808.8, "Hartree–Fock": 1812.9, "MP2": 1809.1, "CCSD(T)": 1809.8, "ZBL": 2042.3, "Kr–C": 1732.7, "Molière": 2324.8}, {"distance_Å": 0.7, "r²SCAN": 1052.7, "LDA": 1045.0, "PBE0": 1051.5, "ωB97M-V": 1052.8, "Hartree–Fock": 1057.6, "MP2": 1053.7, "CCSD(T)": 1054.4, "ZBL": 1187.8, "Kr–C": 985.5, "Molière": 1350.5}, {"distance_Å": 0.8, "r²SCAN": 638.9, "LDA": 632.6, "PBE0": 638.1, "ωB97M-V": 639.1, "Hartree–Fock": 643.8, "MP2": 640.3, "CCSD(T)": 641.1, "ZBL": 718.6, "Kr–C": 582.3, "Molière": 801.4}, {"distance_Å": 0.9, "r²SCAN": 393.3, "LDA": 388.2, "PBE0": 392.7, "ωB97M-V": 393.5, "Hartree–Fock": 397.5, "MP2": 394.3, "CCSD(T)": 395.0, "ZBL": 448.5, "Kr–C": 353.6, "Molière": 483.2}, {"distance_Å": 1.0, "r²SCAN": 245.3, "LDA": 241.2, "PBE0": 244.9, "ωB97M-V": 245.4, "Hartree–Fock": 248.7, "MP2": 245.7, "CCSD(T)": 246.4, "ZBL": 287.4, "Kr–C": 219.1, "Molière": 295.0}, {"distance_Å": 1.1, "r²SCAN": 155.7, "LDA": 152.4, "PBE0": 155.5, "ωB97M-V": 155.9, "Hartree–Fock": 158.7, "MP2": 155.8, "CCSD(T)": 156.5, "ZBL": 188.4, "Kr–C": 137.8, "Molière": 182.0}, {"distance_Å": 1.2, "r²SCAN": 100.6, "LDA": 97.78, "PBE0": 100.4, "ωB97M-V": 100.7, "Hartree–Fock": 103.2, "MP2": 100.5, "CCSD(T)": 101.1, "ZBL": 126.1, "Kr–C": 87.7, "Molière": 113.1}, {"distance_Å": 1.3, "r²SCAN": 65.57, "LDA": 63.18, "PBE0": 65.44, "ωB97M-V": 65.7, "Hartree–Fock": 68.08, "MP2": 65.44, "CCSD(T)": 66.07, "ZBL": 85.98, "Kr–C": 56.31, "Molière": 70.86}, {"distance_Å": 1.4, "r²SCAN": 42.74, "LDA": 40.66, "PBE0": 42.66, "ωB97M-V": 42.88, "Hartree–Fock": 45.13, "MP2": 42.61, "CCSD(T)": 43.2, "ZBL": 59.64, "Kr–C": 36.41, "Molière": 44.64}, {"distance_Å": 1.5, "r²SCAN": 27.52, "LDA": 25.7, "PBE0": 27.47, "ωB97M-V": 27.65, "Hartree–Fock": 29.76, "MP2": 27.41, "CCSD(T)": 27.95, "ZBL": 42.01, "Kr–C": 23.69, "Molière": 28.26}, {"distance_Å": 1.6, "r²SCAN": 17.21, "LDA": 15.62, "PBE0": 17.19, "ωB97M-V": 17.33, "Hartree–Fock": 19.3, "MP2": 17.12, "CCSD(T)": 17.61, "ZBL": 30.0, "Kr–C": 15.49, "Molière": 17.97}, {"distance_Å": 1.8, "r²SCAN": 5.344, "LDA": 4.112, "PBE0": 5.369, "ωB97M-V": 5.461, "Hartree–Fock": 7.128, "MP2": 5.296, "CCSD(T)": 5.672, "ZBL": 15.86, "Kr–C": 6.701, "Molière": 7.353}, {"distance_Å": 2.0, "r²SCAN": -0.226, "LDA": -1.202, "PBE0": -0.173, "ωB97M-V": -0.104, "Hartree–Fock": 1.329, "MP2": -0.244, "CCSD(T)": 0.047, "ZBL": 8.719, "Kr–C": 2.937, "Molière": 3.046}, {"distance_Å": 2.2, "r²SCAN": -2.77, "LDA": -3.568, "PBE0": -2.697, "ωB97M-V": -2.633, "Hartree–Fock": -1.362, "MP2": -2.762, "CCSD(T)": -2.531, "ZBL": 4.935, "Kr–C": 1.301, "Molière": 1.274}], "closest_approach": {"about": "The turning point of a head-on collision with that energy in the centre-of-mass frame, by interpolating each method's energies.", "values": [{"energy_eV": 1, "distance_Å": {"r²SCAN": 1.94, "LDA": 1.897, "PBE0": 1.942, "ωB97M-V": 1.946, "Hartree–Fock": 2.017, "MP2": 1.939, "CCSD(T)": 1.953, "ZBL": 2.8, "Kr–C": 2.265, "Molière": 2.256}, "formulas'_errors_in_%_of_r²SCAN's_distance": {"ZBL": 44.3, "Kr–C": 16.7, "Molière": 16.3}, "of_the_methods_but_Hartree–Fock": {"spread_in_%_of_r²SCAN's_distance": 2.9, "against_ZBL": "all stop the atoms closer together"}}, {"energy_eV": 3, "distance_Å": {"r²SCAN": 1.867, "LDA": 1.831, "PBE0": 1.868, "ωB97M-V": 1.87, "Hartree–Fock": 1.926, "MP2": 1.865, "CCSD(T)": 1.877, "ZBL": 2.382, "Kr–C": 1.995, "Molière": 2.003}, "formulas'_errors_in_%_of_r²SCAN's_distance": {"ZBL": 27.6, "Kr–C": 6.9, "Molière": 7.3}, "of_the_methods_but_Hartree–Fock": {"spread_in_%_of_r²SCAN's_distance": 2.4, "against_ZBL": "all stop the atoms closer together"}}, {"energy_eV": 10, "distance_Å": {"r²SCAN": 1.703, "LDA": 1.679, "PBE0": 1.703, "ωB97M-V": 1.705, "Hartree–Fock": 1.738, "MP2": 1.701, "CCSD(T)": 1.709, "ZBL": 1.953, "Kr–C": 1.704, "Molière": 1.731}, "formulas'_errors_in_%_of_r²SCAN's_distance": {"ZBL": 14.7, "Kr–C": 0.1, "Molière": 1.7}, "of_the_methods_but_Hartree–Fock": {"spread_in_%_of_r²SCAN's_distance": 1.8, "against_ZBL": "all stop the atoms closer together"}}, {"energy_eV": 30, "distance_Å": {"r²SCAN": 1.481, "LDA": 1.467, "PBE0": 1.48, "ωB97M-V": 1.482, "Hartree–Fock": 1.498, "MP2": 1.48, "CCSD(T)": 1.484, "ZBL": 1.6, "Kr–C": 1.445, "Molière": 1.487}, "formulas'_errors_in_%_of_r²SCAN's_distance": {"ZBL": 8.1, "Kr–C": -2.4, "Molière": 0.4}, "of_the_methods_but_Hartree–Fock": {"spread_in_%_of_r²SCAN's_distance": 1.2, "against_ZBL": "all stop the atoms closer together"}}, {"energy_eV": 100, "distance_Å": {"r²SCAN": 1.201, "LDA": 1.195, "PBE0": 1.201, "ωB97M-V": 1.202, "Hartree–Fock": 1.208, "MP2": 1.201, "CCSD(T)": 1.203, "ZBL": 1.26, "Kr–C": 1.171, "Molière": 1.226}, "formulas'_errors_in_%_of_r²SCAN's_distance": {"ZBL": 4.9, "Kr–C": -2.5, "Molière": 2.1}, "of_the_methods_but_Hartree–Fock": {"spread_in_%_of_r²SCAN's_distance": 0.6, "against_ZBL": "all stop the atoms closer together"}}, {"energy_eV": 300, "distance_Å": {"r²SCAN": 0.957, "LDA": 0.954, "PBE0": 0.957, "ωB97M-V": 0.957, "Hartree–Fock": 0.96, "MP2": 0.957, "CCSD(T)": 0.958, "ZBL": 0.99, "Kr–C": 0.934, "Molière": 0.997}, "formulas'_errors_in_%_of_r²SCAN's_distance": {"ZBL": 3.5, "Kr–C": -2.4, "Molière": 4.1}, "of_the_methods_but_Hartree–Fock": {"spread_in_%_of_r²SCAN's_distance": 0.4, "against_ZBL": "all stop the atoms closer together"}}, {"energy_eV": 1000, "distance_Å": {"r²SCAN": 0.71, "LDA": 0.709, "PBE0": 0.71, "ωB97M-V": 0.71, "Hartree–Fock": 0.711, "MP2": 0.71, "CCSD(T)": 0.71, "ZBL": 0.733, "Kr–C": 0.697, "Molière": 0.757}, "formulas'_errors_in_%_of_r²SCAN's_distance": {"ZBL": 3.3, "Kr–C": -1.8, "Molière": 6.6}, "of_the_methods_but_Hartree–Fock": {"spread_in_%_of_r²SCAN's_distance": 0.3, "against_ZBL": "all stop the atoms closer together"}}, {"energy_eV": 3000, "distance_Å": {"r²SCAN": 0.518, "LDA": 0.517, "PBE0": 0.517, "ωB97M-V": 0.518, "Hartree–Fock": 0.518, "MP2": 0.518, "CCSD(T)": 0.518, "ZBL": 0.534, "Kr–C": 0.511, "Molière": 0.555}, "formulas'_errors_in_%_of_r²SCAN's_distance": {"ZBL": 3.2, "Kr–C": -1.4, "Molière": 7.2}, "of_the_methods_but_Hartree–Fock": {"spread_in_%_of_r²SCAN's_distance": 0.1, "against_ZBL": "all stop the atoms closer together"}}]}, "momentum_transfer_cross_section": {"about": "The classical scattering integral of 1 − cos θ over the impact area, at that energy in the centre-of-mass frame, by our own quadrature. A calculated curve counts only where it's positive, so the pair's attraction is left out. The nuclear stopping is the energy that the moving atom loses to one at rest, integrated over the impact area, and so is that area times half its loss in a head-on collision. It's for the elements' mean masses, and leaves out electronic stopping.", "values": [{"energy_eV": 100, "area_Å²": {"r²SCAN": 5.22, "LDA": 5.16, "PBE0": 5.22, "ωB97M-V": 5.22, "Hartree–Fock": 5.29, "MP2": 5.22, "CCSD(T)": 5.23, "ZBL": 5.74, "Kr–C": 4.89, "Molière": 5.29}, "formulas'_errors_in_%_of_r²SCAN's_area": {"ZBL": 10.0, "Kr–C": -6.4, "Molière": 1.4}, "nuclear_stopping": {"Br on Tl": {"energy_in_the_laboratory_eV": 139, "eV_Å²": {"r²SCAN": 293.0, "ZBL": 323.0}}, "Tl on Br": {"energy_in_the_laboratory_eV": 356, "eV_Å²": {"r²SCAN": 751.0, "ZBL": 826.0}}}}, {"energy_eV": 300, "area_Å²": {"r²SCAN": 3.37, "LDA": 3.35, "PBE0": 3.37, "ωB97M-V": 3.37, "Hartree–Fock": 3.39, "MP2": 3.37, "CCSD(T)": 3.38, "ZBL": 3.61, "Kr–C": 3.19, "Molière": 3.58}, "formulas'_errors_in_%_of_r²SCAN's_area": {"ZBL": 7.2, "Kr–C": -5.3, "Molière": 6.3}, "nuclear_stopping": {"Br on Tl": {"energy_in_the_laboratory_eV": 417, "eV_Å²": {"r²SCAN": 568.0, "ZBL": 609.0}}, "Tl on Br": {"energy_in_the_laboratory_eV": 1067, "eV_Å²": {"r²SCAN": 1450.0, "ZBL": 1560.0}}}}, {"energy_eV": 1000, "area_Å²": {"r²SCAN": 1.93, "LDA": 1.92, "PBE0": 1.93, "ωB97M-V": 1.93, "Hartree–Fock": 1.94, "MP2": 1.93, "CCSD(T)": 1.93, "ZBL": 2.04, "Kr–C": 1.84, "Molière": 2.15}, "formulas'_errors_in_%_of_r²SCAN's_area": {"ZBL": 5.9, "Kr–C": -4.5, "Molière": 11.4}, "nuclear_stopping": {"Br on Tl": {"energy_in_the_laboratory_eV": 1391, "eV_Å²": {"r²SCAN": 1080.0, "ZBL": 1150.0}}, "Tl on Br": {"energy_in_the_laboratory_eV": 3558, "eV_Å²": {"r²SCAN": 2770.0, "ZBL": 2940.0}}}}, {"energy_eV": 3000, "area_Å²": {"r²SCAN": 1.05, "LDA": 1.05, "PBE0": 1.05, "ωB97M-V": 1.05, "Hartree–Fock": 1.06, "MP2": 1.05, "CCSD(T)": 1.05, "ZBL": 1.13, "Kr–C": 1.03, "Molière": 1.22}, "formulas'_errors_in_%_of_r²SCAN's_area": {"ZBL": 6.8, "Kr–C": -2.7, "Molière": 15.4}, "nuclear_stopping": {"Br on Tl": {"energy_in_the_laboratory_eV": 4173, "eV_Å²": {"r²SCAN": 1780.0, "ZBL": 1900.0}}, "Tl on Br": {"energy_in_the_laboratory_eV": 10673, "eV_Å²": {"r²SCAN": 4550.0, "ZBL": 4850.0}}}}]}, "electronic_states": {"about": "In r²SCAN. The screening is the energy as a share of the bare nuclei's repulsion. The spin is the excess of electrons with one spin over those with the other, or 2S. Where S² is well over S(S + 1), the determinant mixes several spin states, and its spin needn't be the true ground state's. Other methods' spins are given where their lowest configuration's differs. A dipole is positive if the second atom's end is. The next configuration's energy is over the lowest's, and is given only where one that was run lies within 1 eV. It has to differ in its numbers of σ, π, δ or φ electrons, or of doubly filled orbitals.", "values": [{"distance_Å": 0.35, "screening": 0.0832, "electrons": "40 σ, 48 π, 20 δ, 8 φ", "spin": 0, "S²": 0.0, "highest_filled_level_eV": -4.55, "dipole_D": -3.77, "next_configuration_eV": 0.59, "starts_tried": 27}, {"distance_Å": 0.4, "screening": 0.0657, "electrons": "41 σ, 48 π, 21 δ, 6 φ", "spin": 4, "S²": 6.01, "highest_filled_level_eV": -3.79, "dipole_D": -2.61, "next_configuration_eV": 0.94, "starts_tried": 26}, {"distance_Å": 0.45, "screening": 0.0521, "electrons": "42 σ, 48 π, 22 δ, 4 φ", "spin": 0, "S²": 1.02, "highest_filled_level_eV": -3.37, "dipole_D": 0.7, "spin_in_other_methods": {"LDA": 2, "PBE0": 2, "ωB97M-V": 2, "Hartree–Fock": 2}, "next_configuration_eV": 0.04, "starts_tried": 23}, {"distance_Å": 0.5, "screening": 0.0412, "electrons": "42 σ, 48 π, 22 δ, 4 φ", "spin": 0, "S²": 1.01, "highest_filled_level_eV": -2.38, "dipole_D": 3.79, "spin_in_other_methods": {"LDA": 2, "PBE0": 2, "ωB97M-V": 2, "Hartree–Fock": 2, "MP2": 2, "CCSD(T)": 2}, "next_configuration_eV": 0.12, "starts_tried": 24}, {"distance_Å": 0.6, "screening": 0.0266, "electrons": "43 σ, 49 π, 20 δ, 4 φ", "spin": 2, "S²": 2.05, "highest_filled_level_eV": -2.77, "dipole_D": -0.14, "spin_in_other_methods": {"LDA": 0, "ωB97M-V": 0, "MP2": 0, "CCSD(T)": 0}, "next_configuration_eV": 0.18, "starts_tried": 20}, {"distance_Å": 0.7, "screening": 0.0181, "electrons": "43 σ, 49 π, 20 δ, 4 φ", "spin": 2, "S²": 2.01, "highest_filled_level_eV": -2.11, "dipole_D": -2.37, "spin_in_other_methods": {"LDA": 0, "PBE0": 0, "ωB97M-V": 0, "Hartree–Fock": 0, "MP2": 0, "CCSD(T)": 0}, "next_configuration_eV": 0.01, "starts_tried": 17}, {"distance_Å": 0.8, "screening": 0.0125, "electrons": "44 σ, 48 π, 20 δ, 4 φ", "spin": 0, "S²": 0.0, "highest_filled_level_eV": -2.55, "dipole_D": -3.2, "next_configuration_eV": 0.5, "starts_tried": 12}, {"distance_Å": 0.9, "screening": 0.00867, "electrons": "44 σ, 48 π, 20 δ, 4 φ", "spin": 0, "S²": 0.0, "highest_filled_level_eV": -2.86, "dipole_D": -2.32, "next_configuration_eV": 0.98, "starts_tried": 8}, {"distance_Å": 1.0, "screening": 0.00601, "electrons": "44 σ, 48 π, 20 δ, 4 φ", "spin": 0, "S²": 0.0, "highest_filled_level_eV": -3.15, "dipole_D": -2.12, "starts_tried": 8}, {"distance_Å": 1.1, "screening": 0.0042, "electrons": "44 σ, 48 π, 20 δ, 4 φ", "spin": 0, "S²": 0.0, "highest_filled_level_eV": -3.43, "dipole_D": -2.09, "starts_tried": 8}, {"distance_Å": 1.2, "screening": 0.00296, "electrons": "44 σ, 48 π, 20 δ, 4 φ", "spin": 0, "S²": 0.0, "highest_filled_level_eV": -3.66, "dipole_D": -2.12, "starts_tried": 8}, {"distance_Å": 1.3, "screening": 0.00209, "electrons": "44 σ, 48 π, 20 δ, 4 φ", "spin": 0, "S²": 0.0, "highest_filled_level_eV": -3.87, "dipole_D": -2.16, "starts_tried": 7}, {"distance_Å": 1.4, "screening": 0.00147, "electrons": "44 σ, 48 π, 20 δ, 4 φ", "spin": 0, "S²": 0.0, "highest_filled_level_eV": -4.06, "dipole_D": -2.15, "starts_tried": 7}, {"distance_Å": 1.5, "screening": 0.00101, "electrons": "44 σ, 48 π, 20 δ, 4 φ", "spin": 0, "S²": 0.0, "highest_filled_level_eV": -4.26, "dipole_D": -2.06, "starts_tried": 7}, {"distance_Å": 1.6, "screening": 0.000675, "electrons": "44 σ, 48 π, 20 δ, 4 φ", "spin": 0, "S²": 0.0, "highest_filled_level_eV": -4.49, "dipole_D": -1.85, "starts_tried": 7}, {"distance_Å": 1.8, "screening": 0.000236, "electrons": "44 σ, 48 π, 20 δ, 4 φ", "spin": 0, "S²": 0.0, "highest_filled_level_eV": -5.01, "dipole_D": -1.09, "starts_tried": 7}, {"distance_Å": 2.0, "screening": -1.11e-05, "electrons": "44 σ, 48 π, 20 δ, 4 φ", "spin": 0, "S²": 0.0, "highest_filled_level_eV": -5.57, "dipole_D": 0.03, "starts_tried": 5}, {"distance_Å": 2.2, "screening": -0.000149, "electrons": "44 σ, 48 π, 20 δ, 4 φ", "spin": 0, "S²": 0.0, "highest_filled_level_eV": -6.06, "dipole_D": 1.37, "starts_tried": 5}]}, "convergence_with_the_basis": [{"distance_Å": 0.5, "r²SCAN_eV": {"double_zeta": 3397.5, "triple_zeta": 3367.5, "quadruple_zeta": 3363.7}, "triple_over_quadruple_in_%": 0.1}, {"distance_Å": 1.0, "r²SCAN_eV": {"double_zeta": 247.5, "triple_zeta": 245.3, "quadruple_zeta": 244.3}, "triple_over_quadruple_in_%": 0.4}, {"distance_Å": 1.5, "r²SCAN_eV": {"double_zeta": 27.91, "triple_zeta": 27.52, "quadruple_zeta": 27.41}, "triple_over_quadruple_in_%": 0.4}, {"distance_Å": 1.8, "r²SCAN_eV": {"double_zeta": 5.426, "triple_zeta": 5.344, "quadruple_zeta": 5.305}, "triple_over_quadruple_in_%": 0.7}], "against_VASP": {"about": "How close VASP's PAW files can come. These are other runs than those above: r²SCAN without spin and with Fermi smearing of 0.3 eV, for the pair and its atoms, so that both codes treat spin and occupations alike. The values are free energies. VASP had its PBE-made files, a cubic box of 11 Å and the stated cutoff. Its error is against PySCF with all electrons, and includes those of its frozen cores, its overlapping spheres, its cutoff and its box, and that of PySCF's basis. The box's reached 3.5% in tests with Cs, at 3 eV. VASP's error is given as a percentage only where the all-electron repulsion is over 3 eV. A null is a run that didn't converge or finish, as VASP's may not where its spheres overlap far.", "values": [{"distance_Å": 1.1, "all_electrons_eV": 156.3, "VASP_eV": {"Br and Tl at 400 eV": 105.1, "Br and Tl_d at 400 eV": 138.8, "Br_GW and Tl_sv_GW at 900 eV": 129.3}, "error_in_%": {"Br and Tl at 400 eV": -32.7, "Br and Tl_d at 400 eV": -11.2, "Br_GW and Tl_sv_GW at 900 eV": -17.3}}, {"distance_Å": 1.2, "all_electrons_eV": 101.1, "VASP_eV": {"Br and Tl at 400 eV": 83.96, "Br and Tl_d at 400 eV": 97.49, "Br_GW and Tl_sv_GW at 900 eV": 88.71}, "error_in_%": {"Br and Tl at 400 eV": -17.0, "Br and Tl_d at 400 eV": -3.6, "Br_GW and Tl_sv_GW at 900 eV": -12.3}}, {"distance_Å": 1.3, "all_electrons_eV": 66.15, "VASP_eV": {"Br and Tl at 400 eV": 65.71, "Br and Tl_d at 400 eV": 66.79, "Br_GW and Tl_sv_GW at 900 eV": 60.98}, "error_in_%": {"Br and Tl at 400 eV": -0.7, "Br and Tl_d at 400 eV": 1.0, "Br_GW and Tl_sv_GW at 900 eV": -7.8}}, {"distance_Å": 1.4, "all_electrons_eV": 43.33, "VASP_eV": {"Br and Tl at 400 eV": 49.63, "Br and Tl_d at 400 eV": 44.45, "Br_GW and Tl_sv_GW at 900 eV": 41.51}, "error_in_%": {"Br and Tl at 400 eV": 14.5, "Br and Tl_d at 400 eV": 2.6, "Br_GW and Tl_sv_GW at 900 eV": -4.2}}, {"distance_Å": 1.5, "all_electrons_eV": 28.11, "VASP_eV": {"Br and Tl at 400 eV": 35.7, "Br and Tl_d at 400 eV": 28.79, "Br_GW and Tl_sv_GW at 900 eV": 27.65}, "error_in_%": {"Br and Tl at 400 eV": 27.0, "Br and Tl_d at 400 eV": 2.4, "Br_GW and Tl_sv_GW at 900 eV": -1.6}}, {"distance_Å": 1.6, "all_electrons_eV": 17.8, "VASP_eV": {"Br and Tl at 400 eV": 24.34, "Br and Tl_d at 400 eV": 18.11, "Br_GW and Tl_sv_GW at 900 eV": 17.77}, "error_in_%": {"Br and Tl at 400 eV": 36.7, "Br and Tl_d at 400 eV": 1.7, "Br_GW and Tl_sv_GW at 900 eV": -0.2}}, {"distance_Å": 1.8, "all_electrons_eV": 5.939, "VASP_eV": {"Br and Tl at 400 eV": 9.322, "Br and Tl_d at 400 eV": 5.999, "Br_GW and Tl_sv_GW at 900 eV": 5.96}, "error_in_%": {"Br and Tl at 400 eV": 57.0, "Br and Tl_d at 400 eV": 1.0, "Br_GW and Tl_sv_GW at 900 eV": 0.3}}, {"distance_Å": 2.0, "all_electrons_eV": 0.372, "VASP_eV": {"Br and Tl at 400 eV": 1.824, "Br and Tl_d at 400 eV": 0.391, "Br_GW and Tl_sv_GW at 900 eV": 0.361}}, {"distance_Å": 2.2, "all_electrons_eV": -2.171, "VASP_eV": {"Br and Tl at 400 eV": -1.615, "Br and Tl_d at 400 eV": -2.168, "Br_GW and Tl_sv_GW at 900 eV": -2.188}}, {"distance_Å": 2.4, "all_electrons_eV": -3.222, "VASP_eV": {"Br and Tl at 400 eV": -3.052, "Br and Tl_d at 400 eV": -3.226, "Br_GW and Tl_sv_GW at 900 eV": -3.242}}]}, "run_times": ["a free atom's levels in PySCF, in r²SCAN and then Hartree–Fock, to choose its frozen core, 2 runs (1 atoms): 5 to 9 s each on 16 vCPUs (AMD EPYC).", "all-electron runs of a free atom in PySCF: a search of its configurations in r²SCAN, and then LDA, PBE0, ωB97M-V, Hartree–Fock, MP2 and CCSD(T), 2 runs (1 atoms): 47 to 54 s each on 16 vCPUs (AMD EPYC).", "all-electron runs of the pair at each distance in PySCF: a search of its configurations in r²SCAN, and then LDA, PBE0, ωB97M-V, Hartree–Fock, MP2 and CCSD(T) (2 atoms): 5,988 s on 32 vCPUs (Intel Xeon).", "a search of the pair's configurations, in all-electron Hartree–Fock in PySCF (2 atoms): 782 s on 32 vCPUs (AMD EPYC).", "all-electron r²SCAN single points without spin in PySCF, of the pair and its atoms (2 atoms): 234 s on 16 vCPUs (AMD EPYC)."]}